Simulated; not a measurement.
{"property": "capture of carriers at a defect's level", "host": "Hf₀.₅Zr₀.₅O₂ in hafnia's polar orthorhombic form, with Hf and Zr in alternate (001) planes", "formula": "HfZrO4", "space_group": "Pc", "defect": "N on a site of O next to Ta on a site of Hf", "symbol": "N_O–Ta_Hf", "level": "(+2/+1)", "lies_on": "site 2 of O's 4 kinds (2 Hf and 1 Zr at a mean 2.11 Å in the crystal)", "series": ["Capture at the levels of N_O–Ta_Hf in Hf₀.₅Zr₀.₅O₂ in hafnia's polar orthorhombic form, with Hf and Zr in alternate (001) planes", "Capture at the (+2/+1) level of N_O in Hf₀.₅Zr₀.₅O₂ in hafnia's polar orthorhombic form, with Hf and Zr in alternate (001) planes, alone and with a neighbouring defect", "Capture at the (+2/+1) level of Ta_Hf in Hf₀.₅Zr₀.₅O₂ in hafnia's polar orthorhombic form, with Hf and Zr in alternate (001) planes, alone and with a neighbouring defect"], "method": "Every value is calculated by DFT, and not measured, in our plane-wave PAW DFT code. Each is under its method's name: the screened hybrid HSE06; DD-r²SCAN, which is r²SCAN with a share of 1/ε∞ = 0.205 of unscreened exact exchange; the middle-range hybrid HISS; or plain r²SCAN, whose gap is too narrow. The cell has 144 sites, on r²SCAN's lattice, with one mean-value k-point and smooth cutoffs centred on 510 eV (HSE06 and HISS) and 540 eV (DD-r²SCAN and r²SCAN). Each charge's start came from a search of many sites, shapes and spins in r²SCAN and HSE06, on an earlier build. HSE06 relaxed those starts. To find two states that a downhill path joins, one charge's structure is then given the other charge and relaxed. Each method relaxed both states at those spins, and followed each along the line through the minima, with closed shells kept unpolarised. Lower electronic states were searched for at both minima's structures, and not at the other points. The points take a looser SCF tolerance than the default, which moved a test's energy by under 0.2 meV. Where the carrier leaves its orbital on the defect, the difference of the two curves is extended as a straight line. Levels have Kumagai and Oba's correction (Phys. Rev. B 89, 195205), and count from that method's own band edges. The ions beyond the cell are added, as a second vibration that a point charge displaces, to the relaxation energies, Huang–Rhys factors, light, barriers and cross-sections. Cross-sections follow Alkauskas, Yan and Van de Walle (Phys. Rev. B 90, 075202), on each method's anharmonic curves. All take HSE06's electron–phonon coupling with the bands within 26 meV of the edge, uncorrected for the cell's charge, and a point charge's Sommerfeld factor at HSE06's harmonic mean mass. That analysis is by our own code. There is no spin–orbit coupling, dispersion term, vibrational entropy or narrowing of the gap by vibrations.", "lab_check": {"result": "This kind missed most of the marks that were set before it was compared with measurements. Only its levels passed. The figures are HSE06's, mostly for Si, Ge and GaN, and no gate oxide or silicon nitride was checked.", "levels": "Passed in HSE06 and DD-r²SCAN, and missed in the other two. 55 of 57 were found, and missed by 0.13 eV on average (10% of the gap), and by up to 0.67. DD-r²SCAN's missed by 0.13, HISS's by 0.18 and r²SCAN's by 0.28. Differences within a host missed by 0.14 eV, which is 90% of their mean size, though those over 0.2 eV had the right sign in 93% of pairs. The only three in oxides (Ga₂O₃ and ZnO) were all about 0.4 eV too shallow (34 to 71% of their depth). HSE06's gaps of GaN and AlN are 8% too narrow, and the other hybrids' 5 to 16% too wide. Oxides' gaps may be further off.", "relaxation_energies": "Missed. 20 were too large by 0.17 eV on average (53% of the measured mean), as an offset and not a factor, and the other hybrids' were larger still. In GaN about 0.07 eV of that comes from how the measured ones are defined. Changes within a host were good to 28%, and those over 0.1 eV had the right sign in 96% of pairs. Ten phonon energies were 37% too low, largely as they leave out the ions beyond the cell.", "light": "Missed. All 16 energies were too low, by 0.45 eV on average (17%; DD-r²SCAN's missed by 12% and HISS's by 11%) and by up to 1.3 in ZnO, though changes over 0.2 eV within a host all had the right sign. Ten widths in GaN were within 11% on average, but their order was unreliable.", "cross_sections": "Missed badly. 30 of 44 got a value. The 16 that release under three times their relaxation energy were off by a median factor of 10, and by up to 10⁵. The other 14 were off by a median factor of about 6,000, and by up to 10¹⁰ or more, nearly all too low, as were all 7 at attractive centres.", "barriers": "Missed. The cross-sections' own had a value for only 11, which missed by 0.02 eV on average, or as much as their size. Of the 16 classical barriers on the curves, 8 were under 0.1 eV, and the rest were 0.12 to 2.3 eV. So a high barrier or a small cross-section here doesn't show that the real capture is slow."}, "known_error": "A random sample, of 69 levels of 25 defects, was repeated in HSE06 in a cell about twice as large, at one k-point. In gaps over 2 eV the levels moved by 0.3% of the gap on average, the relaxation energies by 1.5% of their mean and the barriers by 5% of theirs. In narrower gaps those were 1.3%, 7% and 27%, the last mostly in a few cases. Cross-sections typically moved under twofold, but at worst by over 10⁵ (in Ge). By the later, fuller set of those repeats, about one in nine distances between the minima, and one in seven Huang–Rhys factors, moved by 10% or more. Searching 26 crossings in all coordinates changed their barriers by about 20% of their mean, and lowered 5 by over 0.1 eV. In a small cell, VASP's HSE06 repeated 172 sums of the two relaxation energies to 0.3% of their mean in the wider gaps, and to 0.5% in the narrower. In one more it ended in another electronic state, and was 55% higher. A barrier that rests on an extended curve is rough. Searching 61 defects again, with three times the random moves, found a lower state at 7 of their 183 stable charges (4%).", "definitions": "Q is the mass-weighted distance along the straight line from the higher charge's minimum (x = 0) to the lower's (x = 1). A charge's relaxation energy is its energy at the other's structure above its own minimum. Its phonon energy is from the cell's curvature along Q about that minimum, and its Huang–Rhys factor counts the phonons in its relaxation. A barrier on the curves is the least classical energy at which the two states meet, with the carrier at its band's edge. Tunnelling or a crossing off the line can make a real activation energy far lower, and a repulsive centre's field adds to it. Marcus's is (released − λ)²/4λ, for the mean relaxation energy λ, where the two are within twofold. A capture is inverted if it releases more than the final charge's relaxation energy. Light's energies are vertical ones, between the level and that band's edge. They're given where they lie in the gap and both charges keep the carrier on the defect, and don't show that it glows. A width is at half height, for a Gaussian. It takes one vibration along the line for all those in the cell, and so is narrower than they would give wherever soft and stiff ones both take part. A cross-section is for direct capture by many phonons alone, into one final structure, and is the coefficient over √(3kT/m), with the density-of-states mass. It leaves out capture through excited or hydrogen-like states, other vibrations, Auger capture and light, so a real one can be far larger. The carrier is taken to be in its band, though many oxides trap holes by themselves. A host's atom between the sites, with an empty site beside it, has sometimes just swung aside by about 1 Å, with its bonds whole. A small v is a vacancy.", "notes_with_values_in_HSE06_unless_they_name_another_method": ["In this host HSE06 traps a hole with no defect, about 0.35 eV from its band's edge. So a defect binds one only by as much as its level is deeper than that.", "Some of these results are doubtful; see the notes after them."], "band_gap_eV": {"HSE06": 5.62, "DD-r²SCAN": 6.33, "HISS": 6.49, "r²SCAN": 4.47}, "level_above_valence_band_eV": {"HSE06": 1.64, "DD-r²SCAN": 1.75, "HISS": 2.08, "r²SCAN": 0.66}, "distance_between_the_minima_u½Å": {"HSE06": 6.33, "DD-r²SCAN": 6.29, "HISS": 6.38, "r²SCAN": 6.13}, "longest_move_of_an_atom_Å": {"HSE06": 0.9, "DD-r²SCAN": 0.89, "HISS": 0.92, "r²SCAN": 0.86}, "part_of_each_relaxation_energy_from_ions_beyond_the_cell_eV": 0.29, "states": [{"charge": 2, "net_spin_μB": 0, "structure_in_HSE06": "One N lies 0.37 Å from a 3-fold site of O, with 1 O at 1.49 Å, 1 Ta at 2.06 Å, 1 Hf at 2.26 Å and 2 Zr at 2.35 to 2.93 Å. One Ta lies on a 7-fold site of Hf, with 6 O at 2.01 to 2.23 Å and 1 N at 2.06 Å. Those two atoms are 2.06 Å apart. Of the host's other atoms, these have drawn apart: Hf–O from 2.14 to 3.17 Å.", "relaxation_energy_eV": {"HSE06": 2.16, "DD-r²SCAN": 2.12, "HISS": 2.45, "r²SCAN": 1.48}, "phonon_energy_meV": {"HSE06": 60, "DD-r²SCAN": 59, "HISS": 65, "r²SCAN": 53}, "Huang_Rhys_factor": {"HSE06": 35.0, "DD-r²SCAN": 35.0, "HISS": 37.0, "r²SCAN": 26.0}}, {"charge": 1, "net_spin_μB": 1, "structure_in_HSE06": "One N lies on a 3-fold site of O, with 1 Ta at 2.00 Å, 1 Hf at 2.25 Å, 1 Zr at 2.28 Å and 8 O at 2.63 to 2.88 Å. One Ta lies on a 7-fold site of Hf, with 1 N at 2.00 Å and 6 O at 2.01 to 2.16 Å. Those two atoms are 2.00 Å apart.", "relaxation_energy_eV": {"HSE06": 3.3, "DD-r²SCAN": 3.54, "HISS": 3.51, "r²SCAN": 3.4}, "phonon_energy_meV": {"HSE06": 37, "DD-r²SCAN": 37, "HISS": 39, "r²SCAN": 36}, "Huang_Rhys_factor": {"HSE06": 85.0, "DD-r²SCAN": 91.0, "HISS": 87.0, "r²SCAN": 89.0}}], "electron_capture": {"reaction": "N_O–Ta_Hf(+2) + e⁻ → N_O–Ta_Hf(+1)", "centre": "attractive", "energy_released_eV": {"HSE06": 3.97, "DD-r²SCAN": 4.58, "HISS": 4.42, "r²SCAN": 3.81}, "barrier_rests_on_an_extended_curve_in": "HISS", "barrier_on_the_curves_eV": {"HSE06": "not found, as the level stops moving", "DD-r²SCAN": "not found, as the level stops moving", "HISS": 0.0}, "Marcus's_barrier_eV": {"HSE06": 0.14, "DD-r²SCAN": 0.27, "HISS": 0.17}, "emitted_light_eV": {"HSE06": 0.67, "DD-r²SCAN": 1.04, "HISS": 0.91, "r²SCAN": 0.41}, "its_width_at_0_K_eV": {"HSE06": 0.4, "DD-r²SCAN": 0.4}, "doubts_on_the_cross_section": "In r²SCAN the curves cross close to the minimum at which the coupling was taken, where a coupling that is linear in the move vanishes, so the cross-section may be off tenfold or more, mostly by being too small. An attractive centre often captures much faster through its hydrogen-like states.", "direct_multiphonon_cross_section_at_300_K_cm²": {"r²SCAN": 2.9e-16}, "in_HSE06": {"coupling_eV_per_u½Å": 0.021, "coupling_taken_at": "N_O–Ta_Hf(+2)", "Sommerfeld_factor_at_300_K": 18.0}}, "hole_capture": {"reaction": "N_O–Ta_Hf(+1) + h⁺ → N_O–Ta_Hf(+2)", "centre": "repulsive", "energy_released_eV": {"HSE06": 1.64, "DD-r²SCAN": 1.75, "HISS": 2.08, "r²SCAN": 0.66}, "barrier_on_the_curves_eV": {"DD-r²SCAN": 0.08, "HISS": 0.08}, "Marcus's_barrier_eV": {"HSE06": 0.11, "DD-r²SCAN": 0.1, "HISS": 0.07}, "absorbed_light_that_frees_the_carrier_eV": {"HSE06": 4.94, "DD-r²SCAN": 5.29, "HISS": 5.58, "r²SCAN": 4.05}, "direct_multiphonon_cross_section_at_300_K_cm²": {"HSE06": 9.5e-18, "DD-r²SCAN": 1.4e-16, "HISS": 1.5e-16, "r²SCAN": 8.4e-23}, "its_range_among_the_hybrids_in_decades": 1.2, "in_HSE06": {"coupling_eV_per_u½Å": 0.02, "coupling_taken_at": "N_O–Ta_Hf(+2)", "Sommerfeld_factor_at_300_K": 0.016, "coefficient_at_300_K_cm³_per_s": 7e-11, "cross_section_cm²": {"150 K": 2.1e-19, "450 K": 5.5e-17}, "its_activation_energy_near_300_K_eV": 0.13}}, "agreement_between_methods": {"the_level_lies": {"in the gap's lower half": "HSE06, DD-r²SCAN, HISS and r²SCAN"}, "the_lower_barrier_on_the_curves_is": {"the electron's": "HISS and r²SCAN"}, "the_electron's_capture_is": {"inverted": "HSE06, DD-r²SCAN, HISS and r²SCAN"}, "the_hole's_capture_is": {"not inverted": "HSE06, DD-r²SCAN, HISS and r²SCAN"}, "range_of_λ_among_the_hybrids_as_percent_of_its_mean": 9}, "atoms_in_HSE06": {"orbital_that_takes_the_carrier": "By Löwdin's projections at x = 0.5 and one k-point, which can make like atoms differ, it has 53% on N1 (mostly p), 22% on O1 (mostly p), 5% on Ta1 (mostly d) and 5% on O2 (mostly p), and 1% on the half of the atoms that is furthest from the defect.", "bonds_and_near_distances_that_change_most_Å_from_+2_to_+1": ["O1–N1 1.487 → 2.685", "Hf2–O1 3.175 → 2.168", "Zr2–N1 2.935 → 3.199", "Hf1–O9 2.091 → 2.223", "Zr2–O10 2.144 → 2.268", "Hf2–O11 2.004 → 2.115"], "columns": "atom | place at x = 0, in Å from the defect's middle | move to x = 1, in Å | moments at x = 0 and 1, in μB | Bader charges likewise", "nearest_atoms": ["N1 | -0.59 0.76 -0.37 | 0.29 0.13 0.07 | 0.00 0.72 | -0.97 -1.23", "Ta1 | 0.59 -0.76 0.37 | 0.02 0.00 0.02 | 0.00 0.03 | 3.06 3.05", "O1 | -2.04 0.45 -0.45 | -0.89 -0.09 0.11 | 0.00 0.04 | -0.95 -1.36", "O2 | 2.11 0.35 -0.31 | 0.15 -0.07 0.03 | 0.00 0.03 | -1.34 -1.34", "O3 | 1.57 -2.01 -0.85 | 0.00 0.00 0.00 | 0.00 0.00 | -1.35 -1.35", "O4 | -0.77 -1.63 1.60 | 0.04 -0.03 0.02 | 0.00 0.00 | -1.36 -1.35", "O5 | 1.05 0.29 2.08 | 0.01 0.01 0.02 | 0.00 0.02 | -1.34 -1.34", "O6 | 1.80 -2.04 1.62 | 0.04 0.01 0.02 | 0.00 0.00 | -1.37 -1.37", "O7 | -0.96 -1.75 -0.89 | 0.00 0.16 0.06 | 0.00 0.04 | -1.35 -1.35", "Hf1 | -2.05 2.24 0.52 | -0.04 -0.19 -0.10 | 0.00 0.02 | 2.73 2.76", "Zr1 | 0.23 2.01 -2.19 | 0.02 0.01 -0.02 | 0.00 0.02 | 2.73 2.71", "O8 | -0.98 3.39 -0.87 | -0.04 -0.04 -0.01 | 0.00 0.01 | -1.39 -1.39", "Zr2 | -2.28 -0.72 -2.26 | -0.12 0.06 0.11 | 0.00 0.01 | 2.74 2.74", "O9 | -0.77 3.42 1.68 | -0.03 -0.05 -0.03 | 0.00 0.01 | -1.37 -1.38", "O10 | -0.78 -1.70 -3.44 | -0.01 0.03 0.03 | 0.00 0.00 | -1.38 -1.39", "Hf2 | -4.83 -0.76 0.47 | 0.14 0.09 -0.07 | 0.00 0.00 | 2.76 2.79", "O11 | -6.10 -1.72 1.69 | 0.04 0.04 -0.04 | 0.00 0.00 | -1.37 -1.38"]}, "curves_in_HSE06": {"columns": "x | Q in u½Å | the cell's energy in eV above its own minimum, of N_O–Ta_Hf(+2) | of N_O–Ta_Hf(+1). Brackets mark a point that the curve leaves out, as one charge's electrons are changing their state there or before it, and a dash one that wasn't obtained.", "points": ["-0.30 | -1.88 | 2.676 | 6.052", "-0.24 | -1.51 | 1.459 | 4.788", "-0.17 | -1.09 | 0.631 | 3.899", "-0.12 | -0.78 | 0.291 | 3.508", "0.00 | 0.00 | 0.000 | 3.014", "0.12 | 0.79 | 0.165 | 2.712", "0.25 | 1.58 | 0.504 | 2.157", "0.38 | 2.37 | 0.870 | 1.545", "0.50 | 3.16 | 1.190 | 1.036", "0.62 | 3.96 | 1.432 | 0.626", "0.75 | 4.75 | 1.599 | 0.305", "0.88 | 5.54 | 1.725 | 0.085", "1.00 | 6.33 | 1.872 | 0.000", "1.17 | 7.38 | 2.257 | 0.200", "1.28 | 8.09 | 2.782 | 0.647", "1.39 | 8.79 | 3.640 | 1.454", "1.49 | 9.43 | 4.883 | 2.664"]}, "host_crystal": {"primitive_cell_Å": ["0.0000 5.0511 0.0000", "-0.0077 0.0000 5.0781", "5.2654 0.0000 -0.0080"], "supercell_matrix": [[-2, 1, -1], [1, -2, -1], [-1, -2, 1]], "nearest_image_Å": 12.5, "means_over_directions_in_r²SCAN": {"optical_permittivity": 4.88, "static_permittivity": 23.6, "mean_longitudinal_optical_phonon_meV": 83}, "masses_of_one_band_and_valley_in_HSE06": {"electron": {"density_of_states": 1.8, "harmonic_mean": 1.8}, "hole": {"density_of_states": 2.5, "harmonic_mean": 1.7}}}, "notes_on_the_results": {"notes_with_values_in_HSE06_unless_they_name_another_method": ["This N_O–Ta_Hf(+2) lies 0.03 eV above the lowest that was found at that charge. The level between the two charges' lowest states is at 1.67 eV from the valence band's edge.", "At the other charge's structure N_O–Ta_Hf(+2) has a lower electronic state than the one whose values are given: by 0.42 eV in HSE06 (net spin 2 μB), 0.58 eV in DD-r²SCAN (net spin 2 μB), 0.61 eV in HISS (net spin 2 μB) and 0.35 eV in r²SCAN (net spin 2 μB).", "N_O–Ta_Hf(+1) is never the lowest charge (a negative U), by at least 0.03 eV: +2 and 0 are equal at 1.64 eV from the valence band's edge, though their lowest states and its own aren't all on one kind of site.", "When the lowest N_O–Ta_Hf(+2) was given an electron, it relaxed to a state 0.07 eV above the lowest N_O–Ta_Hf(+1).", "In HSE06 and DD-r²SCAN the level stops moving along the line before it reaches the conduction band. An excited state, which an extended curve may follow, or other motions could still take it there, so this doesn't show that electrons are captured slowly.", "In HSE06 and DD-r²SCAN the carrier moves to other atoms on the way to the conduction band, and the curves follow it. Its first orbital might still reach the band.", "In HSE06, DD-r²SCAN, HISS and r²SCAN an atom moves by over 0.6 Å, so one straight vibration describes the change only roughly.", "In HISS the carrier changes its orbital on the defect between the minima. The curves keep to one orbital, so barriers beyond that change are less sure.", "In r²SCAN the carrier moves to other atoms on the way to the conduction band, and the curves follow it. Its first orbital might give a lower barrier."]}, "run_times": ["HSE06 relaxation and search for lower electronic states in our DFT code, 4 runs (144 atoms): 32 to 63 s each on one H100.", "HSE06 in our DFT code: both charges' relaxations, the points of both curves, and the searches for lower electronic states (144 atoms): 358 s on one H100.", "HSE06 relaxation of the perfect supercell, and band edges in the primitive cell, in our DFT code (144 atoms): 24 s on one H200.", "HSE06 electron–phonon couplings with the band edges in our DFT code (144 atoms): 73 s on one H100.", "DD-r²SCAN in our DFT code: both charges' relaxations, the points of both curves, and the searches for lower electronic states (144 atoms): 375 s on one H100.", "DD-r²SCAN relaxation of the perfect supercell, and band edges in the primitive cell, in our DFT code (144 atoms): 24 s on one H200.", "HISS in our DFT code: both charges' relaxations, the points of both curves, and the searches for lower electronic states (144 atoms): 451 s on one H100.", "HISS relaxation of the perfect supercell, and band edges in the primitive cell, in our DFT code (144 atoms): 34 s on one H200.", "r²SCAN in our DFT code: both charges' relaxations, the points of both curves, and the searches for lower electronic states (144 atoms): 1,591 s on 32 vCPUs (Intel Xeon Platinum 8488C).", "r²SCAN relaxation of the perfect supercell, and band edges in the primitive cell, in our DFT code (144 atoms): 17 s on 32 vCPUs (AMD EPYC)."]}